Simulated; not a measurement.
{"formula": "Cs8PI5", "space_group": "I-4", "property": "relaxed structure and formation energy", "method": {"name": "r²SCAN+rVV10", "program": "dft"}, "notes": ["A learned potential took the relaxation's first steps, and DFT finished it. No distortion of lower symmetry was looked for, except any that an order of spins or orbitals brings, so the crystal may be unstable against one.", "The values with spin–orbit coupling rest on a further run, with no atom moved. All the others leave it out.", "The hull is built from a list of measured and predicted phases of these elements, in the same method. Most of those were relaxed by a learned potential and then loosely by DFT, which in a few left the potential's cell as it was.", "A label such as Cs1 counts that element's sites, in the structure's order.", "The formation energy is relative to bcc Cs, black P (measured enthalpies usually start from red P or else from white P, which lies higher) and solid I₂.", "Our list of phases has no other structure of this formula, so none was compared."], "caution": "Some of these results are doubtful; see the notes after them.", "structure": {"cell": {"a": 11.114, "c": 11.209}, "sites": [["Cs", "8g", 0.0733, 0.3038, 0.9487], ["Cs", "8g", 0.0767, 0.1628, 0.2706], ["P", "2a", 0, 0, 0], ["I", "2c", 0, 0.5, 0.25], ["I", "8g", 0.1167, 0.2455, 0.6124]], "relaxed_in": "r²SCAN+rVV10", "before_relaxation": {"source": "a guess, made by putting other elements into another crystal's structure, and relaxing or resizing it with learned potentials", "space_group": "I-4", "cell": {"a": 11.32, "c": 11.385}, "sites": [["Cs", "8g", 0.0666, 0.2987, 0.951], ["Cs", "8g", 0.0757, 0.1639, 0.2743], ["P", "2a", 0, 0, 0], ["I", "2c", 0, 0.5, 0.25], ["I", "8g", 0.1206, 0.2428, 0.6164]]}}, "values": {"formation_energy_eV_per_atom": -1.384, "energy_above_hull_meV_per_atom": 3, "cohesive_energy_eV_per_atom": 2.6, "band_gap_eV": 1.09, "gap_is_direct": false, "least_direct_gap_eV": 1.1, "density_g_per_cm3": 4.15, "volume_Å3_per_atom": 49.45, "magnetic_order": "none", "formation_energy_with_spin_orbit_eV_per_atom": -1.375, "band_gap_with_spin_orbit_eV": 1.08, "least_direct_gap_with_spin_orbit_eV": 1.09, "dimensions_of_bonding": 3, "is_polar": false, "nearest_neighbours_Å": {"Cs–P": 3.52, "Cs–I": 3.81}, "neighbours": {"Cs1": "1 P at 3.52 Å, 5 I at 3.81 to 4.10 Å and 1 Cs at 3.93 Å [CsPI₅ octahedron, angles 76 to 109°]", "Cs2": "1 P at 3.63 Å, 5 I (2 at 3.85, 1 at 3.86 and 2 at 3.97 Å) and 2 Cs at 3.93 and 4.00 Å [CsPI₅ octahedron, angles 79 to 113°]", "P": "8 Cs (4 at 3.52 and 4 at 3.63 Å)", "I1": "8 Cs (4 at 3.85 and 4 at 4.10 Å)", "I2": "8 Cs at 3.81 to 4.08 Å"}, "lowest_mixture_of_other_formulas": [{"formula": "CsI", "space_group": "Pm-3m", "share_of_atoms": 0.714, "formation_energy_eV_per_atom": -1.802, "structure_is_from": "the Materials Project"}, {"formula": "Cs3P", "space_group": "P6_3cm", "share_of_atoms": 0.286, "formation_energy_eV_per_atom": -0.35, "structure_is_by_analogy": true}], "energy_above_that_mixture_meV_per_atom": 3}, "notes_on_the_results": {"notes": ["The relaxed crystal is itself among the listed phases, one built by analogy with a form of Cs₈SeI₅.", "No moments survive from a start with parallel spins.", "The band gap is indirect, from a point near k = (0, 0, 0.45) to Γ. At their nearest, the two edges' k-points lie 0.25 Å⁻¹ apart. The least direct gap lies at Γ. Here k is in the reciprocal axes of the conventional cell.", "At its size, the gap in r²SCAN+rVV10 is typically 20 to 40% too narrow, by our tests, and can be under half the real one."], "on_the_method": {"known_error": "On compounds with a large volume per atom in our tests, it missed measured formation enthalpies by 0.06 eV per atom and volumes by 1.7% on average. Its competing phases and elements may have used any of our builds. Put on one zero, their energies agreed within 0.13 meV per atom in nine of ten, but about one magnetic run in fifty ended in another state."}}, "run_times": {"relaxation_and_ground_state": ["The learned potential PET-MAD, first guess at the structure, which DFT may not use (14 atoms): 9 s on 4 vCPUs (Intel Xeon).", "r²SCAN+rVV10 single point, 2 runs (14 atoms): 15 s (2×2×2 k-mesh) and 38 s (16 k-points, spin-polarised) on 4 vCPUs (Intel Xeon).", "r²SCAN+rVV10 relaxation, 2 runs (14 atoms): 20 s (4×4×4 k-mesh, 2 steps) and 22 s (3×3×3 k-mesh, 5 steps) on 16 vCPUs (Intel Xeon).", "r²SCAN+rVV10 single point with band energies (14 atoms, 16 k-points, bands at 33 k-points): 24 s on 16 vCPUs (Intel Xeon).", "r²SCAN+rVV10 single point with band energies (14 atoms, 16 k-points, bands at 9 k-points): 36 s on 4 vCPUs (Intel Xeon).", "r²SCAN+rVV10+SOC single point with band energies (14 atoms, 2×2×2 k-mesh, bands at 8 k-points): 46 s on 16 vCPUs (Intel Xeon).", "Together these used 36 vCPU-minutes."]}}